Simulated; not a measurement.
{"formula": "Ac2AgIrO8", "space_group": "P-1", "property": "orbital make-up of the electronic states", "method": {"name": "r²SCAN, with Löwdin's projections of the states", "program": "our DFT code", "known_error": "In our tests on 61 crystals, our DFT code and VASP agreed within 0.05 eV on a centre and 1 point on a share nine times in ten, but another choice of orbitals often changes a share by 10 to 60% of itself, and typically moves a centre by 0.1 eV, or by 0.3 for an early metal's d and 0.7 for a metal's p."}, "notes": ["Our DFT code projects the states on free atoms' orbitals, made orthogonal by Löwdin's method, and our own script averages over energy, so counts and shares are approximate.", "A shell's centre is the mean energy of the middle 80% of its filled states, over all its element's atoms, and its marks are the means around their 10% and 90% points. Its count includes its share of the bonds, so a formally empty shell has one too.", "What a shell has below the lowest energy that is counted, as in the 2s bands of N, O and F, is left out, so its count can be short.", "Energies are from the Fermi level, and states are counted down to −12 eV. A shell may have gaps between its marks, so its centre is a mean and needn't be a level. Weight in a distant band can pull a mark far out, and the centre too.", "Densities of states are of both spins, and are converged to about 5%, except beside narrow peaks and in dips. Those at the Fermi level are averaged over about 0.1 eV, so beside a steep edge they take in its tail.", "The rest of the states lies in shells that aren't named, such as most elements' outer s, or in no orbital, as between the atoms. Most metals' empty p shells aren't projected on, so their neighbours' counts and shares take in part of that weight.", "The d shell of Ac is wide enough to take in part of the neighbours' states, so its weight in the filled states and at the Fermi level can be too high.", "The f shell of Ac is empty in the free atom, so its count is mixed in from other states, and its weight in the filled states and at the Fermi level depends much on the projection.", "These states are calculated without spin–orbit coupling, which would split Ir 5d.", "The remaining notes are on the crystal's structure and ground state.", "Without a U, r²SCAN can turn an insulating oxide or halide with moments into a metal.", "The magnetic orders were compared without spin–orbit coupling, which is strong on Ir, and can change which is lowest.", "r²SCAN can give a metal moments that are too large, or that the real one lacks, and can choose the wrong order."], "values": {"filled_shells": {"Ag 4d": {"electrons_per_atom": 9.1, "centre_eV": -4.69, "lower_mark_eV": -6.1, "upper_mark_eV": -2.2}, "Ac 6d": {"electrons_per_atom": 1.0, "centre_eV": -3.25, "lower_mark_eV": -6.3, "upper_mark_eV": -1.3}, "Ac 5f": {"electrons_per_atom": 0.4, "centre_eV": -2.72, "lower_mark_eV": -5.9, "upper_mark_eV": -1.0}, "Ir 5d": {"electrons_per_atom": 5.9, "centre_eV": -5.67, "lower_mark_eV": -7.0, "upper_mark_eV": -1.0}, "O 2p": {"electrons_per_atom": 4.7, "centre_eV": -2.81, "lower_mark_eV": -6.2, "upper_mark_eV": -1.0}}, "states_at_the_fermi_level_per_eV_per_atom": 0.082, "mean_states_per_eV_per_atom_in_ranges_from_the_fermi_level": {"−1.5 to 0 eV": 0.59, "−0.3 to 0 eV": 0.27, "0 to 0.3 eV": 0.16, "0 to 1.5 eV": 0.33}, "shares_at_the_fermi_level_percent": {"O 2p": 63, "Ir 5d": 31, "Ac 6d": 2, "Ag 4d": 1, "Ac 5f": 1, "the rest": 3}, "states_at_the_fermi_level_per_eV_per_atom_of_its_element": {"Ag 4d": 0.01, "Ac 6d": 0.011, "Ac 5f": 0.004, "Ir 5d": 0.3, "O 2p": 0.077}}, "structure": {"cell": {"a": 4.404, "b": 5.428, "c": 7.209, "alpha": 84.51, "beta": 87.71, "gamma": 84.33}, "sites": [["Ag", "1a", 0, 0, 0], ["Ac", "2i", 0.3015, 0.485, 0.7546], ["Ir", "1b", 0, 0, 0.5], ["O", "2i", 0.2086, 0.0112, 0.7419], ["O", "2i", 0.2123, 0.2491, 0.3769], ["O", "2i", 0.2183, 0.6626, 0.0613], ["O", "2i", 0.2952, 0.7526, 0.4388]], "relaxed_in": "r²SCAN", "starting_structure": "a calculated one from the Alexandria database"}, "ground_state": {"method": "r²SCAN", "program": "our DFT code", "energy_above_hull_meV_per_atom": 72, "magnetic_order": "antiferromagnetic"}, "notes_on_the_results": {"notes": ["Within 1.5 eV of the Fermi level the density of states, per eV and atom and averaged over about 0.1 eV, is highest (1.17) at the lower end of that range. Within 1.5 eV of the Fermi level it is lowest (0.070) at +0.05 eV."]}, "run_times": {"this_property": ["Our DFT code, r²SCAN single point with density of states (24 atoms, 175 k-points, 972-point k-mesh for the density of states, spin-polarised): 5.9 min on 16 vCPUs (Intel Xeon)."]}}